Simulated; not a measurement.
{"formula": "SrRh4Zn8", "space_group": "I4/mmm", "property": "Bader charges", "method": {"name": "r²SCAN, with Bader's analysis of the density", "program": "our DFT code", "known_error": "In our tests on over 100 crystals, our DFT code's and VASP's mean charges of an element differed by 0.01 e in the median, and by about 0.3 e at most, in perchlorates, where our DFT code's match a calculation with all the electrons."}, "notes": ["A Bader charge is not an oxidation state: in a salt it's usually smaller, and in an alloy it also counts how the atoms share the space.", "Our own script averages the atoms' charges, and gives any maximum of the density on a bond between two like atoms of a non-metal or metalloid to those atoms.", "Electrons between the atoms, as in an electride, count as an atom's unless the density has a maximum there."], "values": {"mean_charges_e": {"Sr": 1.35, "Rh": -0.75, "Zn": 0.21}, "mean_basin_volumes_Å3": {"Sr": 16.7, "Rh": 18.7, "Zn": 14.1}}, "structure": {"cell": {"a": 8.552, "c": 5.598}, "sites": [["Sr", "2a", 0, 0, 0], ["Rh", "8f", 0.25, 0.25, 0.25], ["Zn", "8i", 0.3381, 0, 0], ["Zn", "8j", 0.268, 0.5, 0]], "relaxed_in": "r²SCAN", "starting_structure": "a calculated one from the Alexandria database"}, "ground_state": {"method": "r²SCAN", "program": "our DFT code", "energy_above_hull_meV_per_atom": 31, "magnetic_order": "none"}, "run_times": {"this_property": ["Our DFT code, r²SCAN single point with Bader charges (13 atoms, 500 k-points): 34 s on 4 vCPUs (AMD EPYC)."]}}